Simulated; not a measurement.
{"formula": "Sr2(CN2)I2", "space_group": "C2/m", "property": "Bader charges", "method": {"name": "r²SCAN+rVV10, with Bader's analysis of the density", "program": "our DFT code", "known_error": "In our tests on over 100 crystals, our DFT code's and VASP's mean charges of an element differed by 0.01 e in the median, and by about 0.3 e at most, in perchlorates, where our DFT code's match a calculation with all the electrons."}, "notes": ["A Bader charge is not an oxidation state: in a salt it's usually smaller, and in an alloy it also counts how the atoms share the space.", "Our own script averages the atoms' charges, and gives any maximum of the density on a bond between two like atoms of a non-metal or metalloid to those atoms.", "The values leave out spin–orbit coupling.", "The remaining notes are on the crystal's structure and ground state.", "The gap in r²SCAN+rVV10 is typically 20 to 30% too narrow, by our tests.", "With spin–orbit coupling a gap in r²SCAN+rVV10 is usually too narrow, so it needn't be nearer the real one than the gap without."], "values": {"mean_charges_e": {"Sr": 1.59, "C": 1.71, "N": -1.67, "I": -0.77}, "mean_basin_volumes_Å3": {"Sr": 19.6, "C": 7.0, "N": 19.3, "I": 52.7}}, "structure": {"cell": {"a": 9.897, "b": 4.367, "c": 8.925, "beta": 95.8}, "sites": [["Sr", "4i", 0.3166, 0, 0.1774], ["C", "2a", 0, 0, 0], ["N", "4i", 0.1164, 0, 0.9626], ["I", "4i", 0.3705, 0, 0.6606]], "relaxed_in": "r²SCAN+rVV10", "starting_structure": "a calculated one from the Open Quantum Materials Database"}, "ground_state": {"method": "r²SCAN+rVV10", "program": "our DFT code", "energy_above_hull_meV_per_atom": 0, "magnetic_order": "none"}, "run_times": {"this_property": ["Our DFT code, r²SCAN+rVV10 single point with Bader charges (7 atoms, 225 k-points): 32 s on 4 vCPUs (Intel Xeon)."]}}